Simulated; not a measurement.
{"formula": "Tl4SBrF", "space_group": "P2_1/m", "property": "Bader charges", "method": {"name": "r²SCAN+rVV10, with Bader's analysis of the density", "program": "our DFT code", "known_error": "In our tests on over 100 crystals, our DFT code's and VASP's mean charges of an element differed by 0.01 e in the median, and by about 0.3 e at most, in perchlorates, where our DFT code's match a calculation with all the electrons."}, "notes": ["Sites are numbered by element in the order of the structure's list, and are given only where an element's atoms differ by 0.05 e or more.", "A Bader charge is not an oxidation state: in a salt it's usually smaller, and in an alloy it also counts how the atoms share the space.", "Our own script averages the atoms' charges, and gives any maximum of the density on a bond between two like atoms of a non-metal or metalloid to those atoms.", "The values leave out spin–orbit coupling.", "The remaining notes are on the crystal's structure and ground state.", "Without spin–orbit coupling, the gap in r²SCAN+rVV10 of a halide of Tl or Pb is typically about 10% too narrow.", "With spin–orbit coupling a gap in r²SCAN+rVV10 is usually too narrow, so it needn't be nearer the real one than the gap without."], "caution": "The crystal's structure or ground state is in some doubt; see the notes after the results.", "values": {"mean_charges_e": {"Tl": 0.62, "S": -1.0, "Br": -0.68, "F": -0.79}, "charges_of_unlike_sites_e": {"Tl1": 0.62, "Tl2": 0.68, "Tl3": 0.59}, "mean_basin_volumes_Å3": {"Tl": 29.2, "S": 28.5, "Br": 36.2, "F": 14.4}}, "structure": {"cell": {"a": 6.41, "b": 6.712, "c": 9.971, "beta": 114}, "sites": [["Tl", "2e", 0.0662, 0.25, 0.4297], ["Tl", "2e", 0.1718, 0.25, 0.897], ["Tl", "4f", 0.3859, 0.006, 0.2685], ["S", "2e", 0.7036, 0.25, 0.5162], ["Br", "2e", 0.7058, 0.25, 0.0802], ["F", "2e", 0.3123, 0.25, 0.7031]], "relaxed_in": "r²SCAN+rVV10", "starting_structure": "a calculated one from the Alexandria database"}, "ground_state": {"method": "r²SCAN+rVV10", "program": "our DFT code", "energy_above_hull_meV_per_atom": 50, "magnetic_order": "none"}, "notes_on_the_results": {"notes": ["The remaining notes are on the crystal's structure and ground state.", "The crystal's relaxation moved far from the starting structure."]}, "run_times": {"this_property": ["Our DFT code, r²SCAN+rVV10 single point with Bader charges (14 atoms, 90 k-points): 14 s on 16 vCPUs (Intel Xeon)."]}}